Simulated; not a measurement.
{"formula": "Tl6SI4", "space_group": "P4/mnc", "property": "the gap in a hybrid made for molecules, with unscreened exchange at long range", "method": {"name": "a long-range corrected hybrid, starting from the crystal as relaxed in r²SCAN+rVV10", "program": "dft", "settings": {"hybrid": "LC-wPBE"}, "run_in": "LC-ωPBE", "as_run": ["The DFT code calculated the crystal as relaxed in r²SCAN+rVV10, with no atom moved, in LC-ωPBE, which has no exact exchange at short range and 100% at long range, on PBE."], "in_general": "CAM-B3LYP (Yanai et al., 2004) and LC-ωPBE (Vydrov and Scuseria, 2006) lack a crystal's screening. Spin–orbit coupling and zero-point motion are left out. Allowing for those, in our tests CAM-B3LYP's gaps were 1 to 3 eV too wide in semiconductors and main-group oxides, and LC-ωPBE's 4 to 5, reaching 5 and 7 with partly filled d shells. CAM-B3LYP was within about 1 eV in alkali halides and alkaline-earth fluorides. The DFT code gives the levels and the moments. Our own scripts find the band edges, taking levels between the k-mesh's points from a like hybrid of shorter range.", "caveats": ["Spin–orbit coupling, which is left out, may narrow this gap. In our tests on 202 insulators with thallium, pooled over methods from PBE and r²SCAN to hybrids and G₀W₀, it took 0.15 eV off the gap in the median, and up to 1.0."]}, "notes": ["The DFT code calculated the crystal as relaxed in r²SCAN+rVV10, with no atom moved, in LC-ωPBE, which has no exact exchange at short range and 100% at long range, on PBE."], "values": {"band_gap_by_LC-ωPBE_in_eV": 5.97}, "structure": {"cell": {"a": 9.123, "c": 9.635}, "sites": [["Tl", "4e", 0, 0, 0.2999], ["Tl", "8h", 0.1086, 0.3106, 0], ["S", "2a", 0, 0, 0], ["I", "8g", 0.1623, 0.6623, 0.25]], "relaxed_in": "r²SCAN+rVV10", "starting_structure": "a measured one from the Crystallography Open Database"}, "notes_on_the_results": {"notes": ["Band gap (LC-ωPBE): 5.97 eV, direct, at Γ. Spin–orbit coupling, which is left out, may narrow this gap. In our tests on 202 insulators with thallium, pooled over methods from PBE and r²SCAN to hybrids and G₀W₀, it took 0.15 eV off the gap in the median, and up to 1.0. r²SCAN+rVV10's own gap is 1.75 eV, and direct."]}, "run_times": {"this_calculation": ["LC-ωPBE single point (22 atoms, 3×3×3 k-mesh): 4.2 min on 32 vCPUs (AMD EPYC).", "The DFT code, double-range-separated hybrid single point with band energies (22 atoms, 3×3×3 k-mesh, bands at 2 k-points): 3.7 min on 32 vCPUs (AMD EPYC).", "Together these used 4.2 vCPU-hours."]}}